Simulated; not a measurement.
{"formula": "CaPd2Zn2", "space_group": "I4/mmm", "property": "relaxed structure and formation energy", "method": {"name": "r²SCAN", "program": "dft", "known_error": "On alloys and other crystals with few anions or none in our tests, it missed measured formation enthalpies by 0.05 eV per atom and volumes by 1.5% on average. Its competing phases and elements may have used any of our builds. Put on one zero, their energies agreed within 0.13 meV per atom in nine of ten, but about one magnetic run in fifty ended in another state."}, "notes": ["A learned potential took the relaxation's first steps, and DFT finished it. No distortion of lower symmetry was looked for, except any that an order of spins or orbitals brings, so the crystal may be unstable against one.", "The hull is built from a list of measured and predicted phases of these elements, in the same method. Most of those were relaxed by a learned potential and then loosely by DFT, which in a few left the potential's cell as it was.", "In our tests the cohesive energies of 22 transition metals missed by 0.4 eV per atom on average, and a compound carries its elements' errors in proportion.", "The states at the Fermi level are averaged over about 0.1 eV.", "The formation energy is relative to fcc Ca, fcc Pd (ferromagnetic in r²SCAN, unlike the real metal; the moments lower that metal by about 10 meV per Pd atom) and hcp Zn.", "Our list of phases has no other structure of this formula, so none was compared."], "structure": {"cell": {"a": 4.219, "c": 10.285}, "sites": [["Ca", "2a", 0, 0, 0], ["Pd", "4d", 0, 0.5, 0.25], ["Zn", "4e", 0, 0, 0.3808]], "relaxed_in": "r²SCAN", "before_relaxation": {"source": "a calculated one from the Alexandria database", "space_group": "I4/mmm", "cell": {"a": 4.23, "c": 10.555}, "sites": [["Ca", "2a", 0, 0, 0], ["Pd", "4d", 0, 0.5, 0.25], ["Zn", "4e", 0, 0, 0.3827]]}}, "values": {"formation_energy_eV_per_atom": -0.575, "energy_above_hull_meV_per_atom": 62, "cohesive_energy_eV_per_atom": 3.22, "band_gap_eV": 0.0, "states_at_fermi_level_per_eV_per_atom": 0.4, "unenhanced_sommerfeld_coefficient_mJ_per_K2_per_mol_of_atoms": 0.94, "density_g_per_cm3": 6.96, "volume_Å3_per_atom": 18.31, "magnetic_order": "none", "dimensions_of_bonding": 3, "is_polar": false, "nearest_neighbours_Å": {"Zn–Zn": 2.45, "Pd–Zn": 2.5, "Ca–Zn": 3.23}, "neighbours": {"Ca": "8 Zn at 3.23 Å and 8 Pd at 3.33 Å", "Pd": "4 Zn at 2.50 Å, 4 Pd at 2.98 Å and 4 Ca at 3.33 Å [distorted cuboctahedron]", "Zn": "1 Zn at 2.45 Å, 4 Pd at 2.50 Å and 4 Ca at 3.23 Å"}, "lowest_mixture_of_other_formulas": [{"formula": "CaPd2Zn3", "space_group": "P6/mmm", "share_of_atoms": 0.6, "formation_energy_eV_per_atom": -0.596, "structure_is_by_analogy": true}, {"formula": "Ca2Pd3Zn", "space_group": "R-3m", "share_of_atoms": 0.3, "formation_energy_eV_per_atom": -0.733, "structure_is_from": "Alexandria"}, {"formula": "PdZn", "space_group": "P4/mmm", "share_of_atoms": 0.1, "formation_energy_eV_per_atom": -0.596, "structure_is_from": "the Materials Project"}], "energy_above_that_mixture_meV_per_atom": 62}, "notes_on_the_results": {"notes": ["No lower state came from starting with parallel spins."]}, "run_times": {"relaxation_and_ground_state": ["The learned potential PET-MAD, first guess at the structure, which DFT may not use (5 atoms): 8 s on 4 vCPUs (AMD EPYC).", "r²SCAN single point, 5 runs (5 atoms): from 8 s (400 k-points, light settings) to 15 s (128 k-points, spin-polarised) on 4 vCPUs (Intel Xeon), summing to 62 s.", "r²SCAN relaxation, 2 runs (5 atoms): 18 s (400 k-points, 6 steps) and 25 s (972 k-points, 5 steps) on 4 vCPUs (Intel Xeon).", "r²SCAN single point with band energies (5 atoms, 512 k-points, bands at 210 k-points): 24 s on 4 vCPUs (Intel Xeon).", "Together these used 9.1 vCPU-minutes."]}}